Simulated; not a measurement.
{"series": "The ions of ZrMeₙ, in the gas", "what_changes": "the number of Me ligands, n", "about": "These values are gathered from the members' own records, and the series may have further members that aren't given here. A pair of members is compared in the methods that have both. The methods disagree on it if two put it in opposite orders, each by more than any stated margin, and it's otherwise too close to tell if one is within that margin. Signs are counted likewise. A percentage is null where the mean size is within the margin. Agreement between methods doesn't show that they're right.", "quantities": [{"quantity": "the vertical ionisation energy, in eV", "methods_and_checks": ["Single points in PySCF, in a triple-zeta basis with diffuse functions (quadruple zeta for CCSD(T)), on ωB97X-D3(BJ) structures, with a shared spin–orbit shift and, unless the value is vertical, zero-point energy. A member may never have been made. The check that follows covers only the members that are marked as within it. On 24 measured vertical ionisation energies of transition metals' compounds (d⁰ and d¹⁰ halides and oxides, metallocenes and two carbonyls), ωB97M-V is off by a mean of 0.22 eV (2.3%), which passes the limit of 5% that was set beforehand, as do its trends."], "members": [{"member": "ZrMe", "note": "The methods disagree on the spin of ZrMe: the quartet is lower in PBE0-D3(BJ) and r²SCAN-D4, by up to 0.15 eV. The relaxed ZrMe is taken as the doublet in every method. In the reference determinant of CCSD(T), ZrMe is a mixture of spins (⟨S²⟩ is 1.03, against 0.75 for a pure doublet), which makes CCSD(T) and B2GP-PLYP-D3(BJ) less sure.", "ωB97M-V": 6.22, "PBE0-D3(BJ)": 6.1, "r²SCAN-D4": 6.16, "B2GP-PLYP-D3(BJ)": 6.1, "CCSD(T)": 6.29}, {"member": "ZrMe2", "note": "The singlet of ZrMe2 lies too close to its triplet to be sure of its spin.", "ωB97M-V": 6.28, "PBE0-D3(BJ)": 6.37, "r²SCAN-D4": 6.39, "B2GP-PLYP-D3(BJ)": 6.3, "CCSD(T)": 6.34}, {"member": "ZrMe3", "ωB97M-V": 6.48, "PBE0-D3(BJ)": 6.48, "r²SCAN-D4": 6.48, "B2GP-PLYP-D3(BJ)": 6.5, "CCSD(T)": 6.56}, {"member": "ZrMe4", "ωB97M-V": 9.46, "PBE0-D3(BJ)": 9.07, "r²SCAN-D4": 8.83, "B2GP-PLYP-D3(BJ)": 9.28, "CCSD(T)": 9.47}], "agreement": {"margin": 0.05, "all methods": {"on_each_member's_sign": {"agree": 4, "disagree": 0}, "on_each_pair's_order": {"agree": 5, "disagree": 0, "too_close_to_tell": 1}}, "PBE0-D3(BJ) against ωB97M-V": {"on_each_member's_sign": {"agree": 4, "disagree": 0}, "on_each_pair's_order": {"agree": 6, "disagree": 0}, "mean_difference": -0.105, "mean_absolute_difference_as_percent_of_the_mean_size": 2.1, "mean_absolute_difference_in_changes_between_members_as_percent_of_their_mean_size": 15.7}, "r²SCAN-D4 against ωB97M-V": {"on_each_member's_sign": {"agree": 4, "disagree": 0}, "on_each_pair's_order": {"agree": 6, "disagree": 0}, "mean_difference": -0.145, "mean_absolute_difference_as_percent_of_the_mean_size": 2.8, "mean_absolute_difference_in_changes_between_members_as_percent_of_their_mean_size": 23.0}, "B2GP-PLYP-D3(BJ) against ωB97M-V": {"on_each_member's_sign": {"agree": 4, "disagree": 0}, "on_each_pair's_order": {"agree": 6, "disagree": 0}, "mean_difference": -0.065, "mean_absolute_difference_as_percent_of_the_mean_size": 1.2, "mean_absolute_difference_in_changes_between_members_as_percent_of_their_mean_size": 7.5}, "CCSD(T) against ωB97M-V": {"on_each_member's_sign": {"agree": 4, "disagree": 0}, "on_each_pair's_order": {"agree": 5, "disagree": 0, "too_close_to_tell": 1}, "mean_difference": 0.055, "mean_absolute_difference_as_percent_of_the_mean_size": 0.8, "mean_absolute_difference_in_changes_between_members_as_percent_of_their_mean_size": 2.2}}}, {"quantity": "the adiabatic ionisation energy, in eV", "methods_and_checks": ["Single points in PySCF, in a triple-zeta basis with diffuse functions (quadruple zeta for CCSD(T)), on ωB97X-D3(BJ) structures, with a shared spin–orbit shift and, unless the value is vertical, zero-point energy. A member may never have been made. Each ion has the lowest form that any start reached. Other isomers weren't searched for, and may lie lower. The check that follows covers only the members that are marked as within it. On 23 measured adiabatic ionisation energies of transition metals' compounds (small oxides, carbonyls, Cp compounds and three monofluorides), ωB97M-V is off by a mean of 0.22 eV (2.9%), which passes the limit of 5% that was set beforehand, as do its trends."], "members": [{"member": "ZrMe", "note": "The methods disagree on the spin of ZrMe: the quartet is lower in PBE0-D3(BJ) and r²SCAN-D4, by up to 0.15 eV. The relaxed ZrMe is taken as the doublet in every method. In the reference determinant of CCSD(T), ZrMe is a mixture of spins (⟨S²⟩ is 1.03, against 0.75 for a pure doublet), which makes CCSD(T) and B2GP-PLYP-D3(BJ) less sure.", "ωB97M-V": 6.2, "PBE0-D3(BJ)": 6.08, "r²SCAN-D4": 6.14, "B2GP-PLYP-D3(BJ)": 6.08, "CCSD(T)": 6.28}, {"member": "ZrMe2", "note": "The singlet of ZrMe2 lies too close to its triplet to be sure of its spin.", "ωB97M-V": 6.12, "PBE0-D3(BJ)": 6.19, "r²SCAN-D4": 6.22, "B2GP-PLYP-D3(BJ)": 6.12, "CCSD(T)": 6.17}, {"member": "ZrMe3", "ωB97M-V": 6.28, "PBE0-D3(BJ)": 6.27, "r²SCAN-D4": 6.27, "B2GP-PLYP-D3(BJ)": 6.28, "CCSD(T)": 6.34}, {"member": "ZrMe4", "ωB97M-V": 8.62, "PBE0-D3(BJ)": 8.46, "r²SCAN-D4": 8.34, "B2GP-PLYP-D3(BJ)": 8.53, "CCSD(T)": 8.63}], "agreement": {"margin": 0.05, "all methods": {"on_each_member's_sign": {"agree": 4, "disagree": 0}, "on_each_pair's_order": {"agree": 4, "disagree": 1, "too_close_to_tell": 1}}, "PBE0-D3(BJ) against ωB97M-V": {"on_each_member's_sign": {"agree": 4, "disagree": 0}, "on_each_pair's_order": {"agree": 5, "disagree": 1}, "mean_difference": -0.055, "mean_absolute_difference_as_percent_of_the_mean_size": 1.3, "mean_absolute_difference_in_changes_between_members_as_percent_of_their_mean_size": 10.6}, "r²SCAN-D4 against ωB97M-V": {"on_each_member's_sign": {"agree": 4, "disagree": 0}, "on_each_pair's_order": {"agree": 4, "disagree": 1, "too_close_to_tell": 1}, "mean_difference": -0.0625, "mean_absolute_difference_as_percent_of_the_mean_size": 1.7, "mean_absolute_difference_in_changes_between_members_as_percent_of_their_mean_size": 15.7}, "B2GP-PLYP-D3(BJ) against ωB97M-V": {"on_each_member's_sign": {"agree": 4, "disagree": 0}, "on_each_pair's_order": {"agree": 5, "disagree": 0, "too_close_to_tell": 1}, "mean_difference": -0.0525, "mean_absolute_difference_as_percent_of_the_mean_size": 0.8, "mean_absolute_difference_in_changes_between_members_as_percent_of_their_mean_size": 5.9}, "CCSD(T) against ωB97M-V": {"on_each_member's_sign": {"agree": 4, "disagree": 0}, "on_each_pair's_order": {"agree": 6, "disagree": 0}, "mean_difference": 0.05, "mean_absolute_difference_as_percent_of_the_mean_size": 0.7, "mean_absolute_difference_in_changes_between_members_as_percent_of_their_mean_size": 2.9}}}, {"quantity": "the adiabatic electron affinity, in eV", "methods_and_checks": ["Single points in PySCF, in a triple-zeta basis with diffuse functions (quadruple zeta for CCSD(T)), on ωB97X-D3(BJ) structures, with a shared spin–orbit shift and, unless the value is vertical, zero-point energy. A member may never have been made. Each ion has the lowest form that any start reached. Other isomers weren't searched for, and may lie lower. The check that follows covers only the members that are marked as within it. On 36 measured adiabatic electron affinities of transition metals' compounds (mostly oxides and carbonyls, with only two halides), ωB97M-V is off by a mean of 0.20 eV (9.8%), which passes the limit of 12% that was set beforehand, as do its trends."], "members": [{"member": "ZrMe", "note": "The methods disagree on the spin of ZrMe: the quartet is lower in PBE0-D3(BJ) and r²SCAN-D4, by up to 0.15 eV. The relaxed ZrMe is taken as the doublet in every method. In the reference determinant of CCSD(T), ZrMe is a mixture of spins (⟨S²⟩ is 1.03, against 0.75 for a pure doublet), which makes CCSD(T) and B2GP-PLYP-D3(BJ) less sure. Its own record has more doubts.", "ωB97M-V": 0.62, "PBE0-D3(BJ)": 0.7, "r²SCAN-D4": 0.69, "B2GP-PLYP-D3(BJ)": 0.6, "CCSD(T)": 0.69}, {"member": "ZrMe2", "note": "The singlet of ZrMe2 lies too close to its triplet to be sure of its spin. In the reference determinant of B2GP-PLYP-D3(BJ), ZrMe2⁻ is a mixture of spins (⟨S²⟩ is 1.11, against 0.75 for a pure doublet), which makes B2GP-PLYP-D3(BJ) less sure.", "ωB97M-V": 0.72, "PBE0-D3(BJ)": 0.56, "r²SCAN-D4": 0.56, "B2GP-PLYP-D3(BJ)": 0.62, "CCSD(T)": 0.89}, {"member": "ZrMe3", "ωB97M-V": 0.45, "PBE0-D3(BJ)": 0.38, "r²SCAN-D4": 0.35, "B2GP-PLYP-D3(BJ)": 0.54, "CCSD(T)": 0.68}, {"member": "ZrMe4", "ωB97M-V": 0.06, "PBE0-D3(BJ)": 0.01, "r²SCAN-D4": 0.03, "B2GP-PLYP-D3(BJ)": 0.0, "CCSD(T)": 0.11}], "agreement": {"margin": 0.05, "all methods": {"on_each_member's_sign": {"agree": 3, "disagree": 0, "too_close_to_tell": 1}, "on_each_pair's_order": {"agree": 4, "disagree": 1, "too_close_to_tell": 1}}, "PBE0-D3(BJ) against ωB97M-V": {"on_each_member's_sign": {"agree": 3, "disagree": 0, "too_close_to_tell": 1}, "on_each_pair's_order": {"agree": 5, "disagree": 1}, "mean_difference": -0.05, "mean_absolute_difference_as_percent_of_the_mean_size": 19.5, "mean_absolute_difference_in_changes_between_members_as_percent_of_their_mean_size": 34.4}, "r²SCAN-D4 against ωB97M-V": {"on_each_member's_sign": {"agree": 3, "disagree": 0, "too_close_to_tell": 1}, "on_each_pair's_order": {"agree": 5, "disagree": 1}, "mean_difference": -0.055, "mean_absolute_difference_as_percent_of_the_mean_size": 19.5, "mean_absolute_difference_in_changes_between_members_as_percent_of_their_mean_size": 35.3}, "B2GP-PLYP-D3(BJ) against ωB97M-V": {"on_each_member's_sign": {"agree": 3, "disagree": 0, "too_close_to_tell": 1}, "on_each_pair's_order": {"agree": 5, "disagree": 0, "too_close_to_tell": 1}, "mean_difference": -0.0225, "mean_absolute_difference_as_percent_of_the_mean_size": 14.6, "mean_absolute_difference_in_changes_between_members_as_percent_of_their_mean_size": 28.4}, "CCSD(T) against ωB97M-V": {"on_each_member's_sign": {"agree": 4, "disagree": 0}, "on_each_pair's_order": {"agree": 5, "disagree": 0, "too_close_to_tell": 1}, "mean_difference": 0.13, "mean_absolute_difference_as_percent_of_the_mean_size": 28.1, "mean_absolute_difference_in_changes_between_members_as_percent_of_their_mean_size": 29.8}}}, {"quantity": "the peak of the total cross section for ionisation by electrons, in Å²", "methods_and_checks": ["The binary-encounter-Bethe (BEB) model, on PySCF's Hartree–Fock orbitals with its threshold moved to DFT's ionisation energy, or on G₀W₀'s levels from ωB97X-D3(BJ). Both have core potentials beyond Ne. On 1 measured peak cross section of a transition metal's compound, BEB on Hartree–Fock's levels is off by 0.30 Å² (2.0%), but that is too few to judge."], "members": [{"member": "ZrMe", "note": "The methods disagree on the spin of ZrMe: the quartet is lower in PBE0-D3(BJ) and r²SCAN-D4, by up to 0.15 eV. The relaxed ZrMe is taken as the doublet in every method. In the reference determinant of CCSD(T), ZrMe is a mixture of spins (⟨S²⟩ is 1.03, against 0.75 for a pure doublet), which makes CCSD(T) and B2GP-PLYP-D3(BJ) less sure.", "BEB on Hartree–Fock's levels": 9.65, "BEB on G₀W₀'s levels": 11.0}, {"member": "ZrMe2", "note": "The singlet of ZrMe2 lies too close to its triplet to be sure of its spin.", "BEB on Hartree–Fock's levels": 12.6, "BEB on G₀W₀'s levels": 13.8}, {"member": "ZrMe3", "BEB on Hartree–Fock's levels": 14.7, "BEB on G₀W₀'s levels": 16.5}, {"member": "ZrMe4", "BEB on Hartree–Fock's levels": 17.7, "BEB on G₀W₀'s levels": 19.2}], "agreement": {"BEB on G₀W₀'s levels against BEB on Hartree–Fock's levels": {"on_each_member's_sign": {"agree": 4, "disagree": 0}, "on_each_pair's_order": {"agree": 6, "disagree": 0}, "mean_difference": 1.46, "mean_absolute_difference_as_percent_of_the_mean_size": 10.7, "mean_absolute_difference_in_changes_between_members_as_percent_of_their_mean_size": 7.4}}}, {"quantity": "the mean static electronic polarisability, in Å³", "methods_and_checks": ["ωB97M-V without its VV10 term, in PySCF, with all electrons in x2c-TZVPPall and diffuse functions. The polarisability is the electronic part alone, from the dipole in small static fields. The check that follows covers only the members that are marked as within it. On 16 measured polarisabilities (of hydrides, halides, three metallocenes and OsO4), ωB97M-V is off by a mean of 0.31 Å³ (3.6%), which passes the limit of 6% that was set beforehand, as do its trends."], "members": [{"member": "ZrMe", "note": "It has no value, since the dipole didn't change linearly with the field. The methods disagree on the spin of ZrMe: the quartet is lower in PBE0-D3(BJ) and r²SCAN-D4, by up to 0.15 eV. The relaxed ZrMe is taken as the doublet in every method. In the reference determinant of CCSD(T), ZrMe is a mixture of spins (⟨S²⟩ is 1.03, against 0.75 for a pure doublet), which makes CCSD(T) and B2GP-PLYP-D3(BJ) less sure."}, {"member": "ZrMe2", "note": "The singlet of ZrMe2 lies too close to its triplet to be sure of its spin.", "ωB97M-V": 16.7}, {"member": "ZrMe3", "ωB97M-V": 14.9}, {"member": "ZrMe4", "ωB97M-V": 15.1}]}]}